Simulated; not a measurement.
{"formula": "BiVO4", "space_group": "I4_1/a", "property": "electronic permittivity and Born charges", "method": {"name": "HSE06 perturbation theory, with the ions held, on the structure from r²SCAN", "program": "dft", "known_error": "In our tests of HSE06 on 19 crystals without moments, the electronic permittivity was typically 2% from the measured one, and at worst 35% too low."}, "notes": ["The indices and the reflectance, at normal incidence, hold well below the gap and above the vibrations, and the polarisability is by Clausius and Mossotti's relation. A single permittivity is a mean over directions, and the single index and the reflectance follow from the mean electronic permittivity. The principal indices are listed lowest first, and the birefringence is their spread.", "Tensors have x along a and y in the plane of a and b, and a Born tensor is that of the atom at its site's listed position, with a row for each direction of the field.", "The structure's stability wasn't tested in HSE06.", "The values leave out spin–orbit coupling.", "The remaining notes are on the crystal's structure and ground state.", "With spin–orbit coupling a gap in r²SCAN is usually too narrow, so it needn't be nearer the real one than the gap without."], "values": {"electronic_permittivity": 5.97, "refractive_index": 2.44, "principal_refractive_indices": [2.328, 2.5, 2.5], "birefringence": 0.172, "reflectance_below_the_gap": 0.176, "electronic_polarisability_Å3_per_formula_unit": 11.3, "electronic_permittivity_tensor": [[6.25, 0, 0], [0, 6.25, 0], [0, 0, 5.42]], "born_charges_e": [{"site": "Bi", "mean": 5.83, "tensor": [[5.82, -0.1, 0], [0.1, 5.82, 0], [0, 0, 5.86]]}, {"site": "V", "mean": 5.2, "tensor": [[5.73, 0, 0], [0, 5.73, 0], [0, 0, 4.13]]}, {"site": "O", "mean": -2.76, "tensor": [[-2.36, 1.55, -0.2], [1.5, -3.41, 1.45], [-0.21, 1.22, -2.5]]}]}, "measured": ["Measured on BiVO4 (phase not stated): refractive index 2.45 (single crystal, at 670 nm, mean refractive index)."], "structure": {"origin_choice": 2, "cell": {"a": 5.121, "c": 11.621}, "sites": [["Bi", "4a", 0, 0.25, 0.125], ["V", "4b", 0, 0.25, 0.625], ["O", "16f", 0.1391, 0.0011, 0.7037]], "relaxed_in": "r²SCAN", "starting_structure": "a calculated one from the Materials Project"}, "ground_state": {"method": "r²SCAN", "program": "dft", "energy_above_hull_meV_per_atom": 0, "magnetic_order": "none"}, "notes_on_the_results": {"notes": ["The field's k-mesh was a little too coarse. So the response is corrected by two thirds of the change that r²SCAN shows from that mesh to a converged one, since HSE06's electronic permittivity changed by about that share in our tests. Uncorrected, its mean is 5.89.", "The remaining notes are on the crystal's structure and ground state.", "The crystal's relaxation began in space group C2/c with 12 atoms in the primitive cell, and ended within 0.03 Å of the higher symmetry of space group I4_1/a.", "Without spin–orbit coupling, a wide gap in r²SCAN of an oxide of Bi is typically within about 10% of the measured edge of absorption."]}, "run_times": {"this_property": ["HSE06 single point (12 atoms, 32 k-points): 26 s on 16 vCPUs (AMD EPYC).", "HSE06 DFPT permittivity and Born charges with their ground state (12 atoms, 32 k-points): 5.6 min on 16 vCPUs (AMD EPYC).", "r²SCAN DFPT permittivity and Born charges with their ground state (12 atoms, 32 k-points): 60 s on 4 vCPUs (AMD EPYC).", "r²SCAN DFPT permittivity and Born charges with their ground state (12 atoms, 128 k-points, 128-point k-mesh for the field's response in a reduced basis): 3.6 min on 16 vCPUs (AMD EPYC).", "Together these used 2.6 vCPU-hours."]}}